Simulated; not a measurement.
{"formula": "K2SmP2S7", "space_group": "C2", "property": "surface energy and band edges", "of": {"face": "(2 0 -1)", "termination": "S, with SmS3 at 1.06 Å beneath it as cut"}, "method": {"name": "r²SCAN+rVV10 on a slab, with HSE06 for the band edges that are marked so", "program": "our DFT code", "known_error": "In our tests on ten faces, ionisation energies were on average 0.4 eV off in HSE06 and 0.8 in r²SCAN, and up to 1.1 and 1.7 too low (MgO), and seven faces' affinities 0.3 and 0.4 eV off on average, and up to 0.9 and 1.2; the surface energy is untested."}, "notes": ["The cut breaks 5.8 K–S (3.18 to 3.47 Å) and 3.9 Sm–S (2.88 to 2.92 Å) bonds per nm², for the two new faces together.", "The band edges leave out the 4f levels of Sm, which may really lie in the gap and set the ionisation energy or the affinity.", "The slab is bare and stoichiometric. A learned potential (PET-OMat) chose its cut and starting positions, from which r²SCAN+rVV10 relaxed it, with its middle held. A reconstruction may have been missed.", "The remaining notes are on the crystal's structure and ground state.", "Sm is calculated as trivalent, with its 4f electrons held in the core, so their moment and levels are left out. Its PAW file is pslibrary's, regenerated with an added f projector that was set by agreement with VASP.", "Sm's empty 4f level may really lie below the conduction band, and narrow the gap.", "The gap in r²SCAN+rVV10 is usually too narrow, unless a real 4f level lies inside it."], "caution": "The crystal's structure or ground state is in some doubt; see the notes after the results.", "values": {"surface_energy_J_per_m2": 0.28, "ionisation_energy_eV": 5.72, "electron_affinity_eV": 3.12, "ionisation_energy_hse06_eV": 6.14, "electron_affinity_hse06_eV": 2.82, "gap_at_face_eV": 2.6, "tensile_surface_stress_averaged_over_directions_N_per_m": 0.1, "outer_atoms_move_out_from_slab_middle_A": {"S": 0.11}}, "structure": {"cell": {"a": 22.51, "b": 6.695, "c": 8.484, "beta": 78.05}, "sites": [["K", "4c", 0.0263, 0, 0.2248], ["K", "4c", 0.1942, -0.0314, 0.637], ["Sm", "4c", 0.1558, 0.4847, 0.0482], ["P", "4c", 0.0304, 0.4971, 0.8796], ["P", "4c", 0.2004, 0.03, 0.226], ["S", "4c", 0.024, 0.4942, 0.279], ["S", "4c", 0.0819, 0.2483, 0.8832], ["S", "4c", 0.0821, 0.7446, 0.888], ["S", "4c", 0.2173, 0.4868, 0.7152], ["S", "4c", 0.1447, 0.7919, 0.2926], ["S", "4c", 0.1591, 0.276, 0.3401], ["S", "4c", 0.2166, 0.0917, 0.9824]], "relaxed_in": "r²SCAN+rVV10", "starting_structure": "a calculated one from the Materials Project", "slab": {"atoms": 72, "thickness_A": 18.2, "surface_cell": {"a": 6.7, "b": 15.79, "gamma": 77.8}}}, "ground_state": {"method": "r²SCAN+rVV10", "program": "our DFT code", "energy_above_hull_meV_per_atom": 0, "magnetic_order_without_4f_moments": "none"}, "notes_on_the_results": {"notes": ["The remaining notes are on the crystal's structure and ground state.", "The crystal's relaxation moved far from the starting structure."]}, "run_times": {"this_property": ["The learned potential PET-OMat, first guess at the structure, which DFT may not use (24 atoms): 14 s on 4 vCPUs (AMD EPYC).", "The learned potential PET-OMat, screening and relaxations of candidate slabs, 3 runs (at most 128 atoms): from 1.8 min (1 face) to 7.3 min (13 faces) on 16 vCPUs (AMD EPYC), summing to 11 min.", "Our DFT code, r²SCAN+rVV10 relaxation in a fixed cell, 5 runs (cell with vacuum): from 44 s (48 atoms, 9 k-points, 6 steps) to 82 s (72 atoms, 3 k-points, 7 steps) on 16 vCPUs (AMD EPYC), summing to 5.4 min.", "Our DFT code, r²SCAN+rVV10 single point, 10 runs: from 12 s (24 atoms, 3×3×3 k-mesh) to 64 s (120 atoms, 3 k-points, cell with vacuum) on 16 vCPUs (AMD EPYC), summing to 4.7 min.", "Our DFT code, r²SCAN+rVV10 single point (24 atoms, 18 k-points): 20 s on 4 vCPUs (AMD EPYC).", "Our DFT code, r²SCAN+rVV10 single point with band energies, 2 runs (72 atoms, 9 k-points, bands at 15 k-points, cell with vacuum): 93 s to 1.8 min each on 16 vCPUs (AMD EPYC).", "Our DFT code, r²SCAN+rVV10 single point with band energies, 2 runs (24 atoms, 15 k-points, bands at 1 k-point): 17 to 18 s each on 4 vCPUs (AMD EPYC).", "Our DFT code, HSE06 single point with band energies (24 atoms, 15 k-points, bands at 5 k-points): 7.6 min on 16 vCPUs (AMD EPYC).", "Our DFT code, HSE06 single point, 2 runs (48 atoms, cell with vacuum): 5.2 min (2 k-points) and 17 min (4 k-points) on 16 vCPUs (AMD EPYC).", "Together these used 15 vCPU-hours.", "These runs were for 3 cuts of its faces together."]}}